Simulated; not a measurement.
{"material": "amorphous B₅₂Si₄₈ oxide", "family": "silicate glasses and oxynitrides", "design": {"base": "B", "second": "Si", "second_percent": 48, "third": null, "third_percent": 0, "fourth": null, "fourth_percent": 0, "nitrogen": 0}, "nominal_atomic_percent": {"B": 18.98, "O": 63.5, "Si": 17.52}, "method": "One cell of this glass, which learned potentials quenched from the melt and DFT then relaxed. One cell's values scatter about the glass's. Springs kept the hot anions from pairing. So fast a quench leaves more disorder than a real glass has, and the composition may really crystallise or unmix. VASP then calculated the cells in r²SCAN+rVV10 at one k-point, without spin. A cell counts as relaxed if no force is over 0.15 eV/Å. A learned potential proposes how the ions follow a strain or a field, and directions in which it slides are pinned. That can leave one cell's modulus a fifth too high. The moduli are Voigt's averages, an upper bound. Neighbours are counted within 1.32 times the cation's usual distance to its three nearest anions, and their means are over the cations. The mean bond length averages each kind of bond's median. The formation energy is from the elements' crystals and molecules, whose runs had their own cutoff and k-meshes, with no correction. The electrons' responses are plain r²SCAN's. The spectrum is of independent electrons on a finer mesh, with the empty bands raised by HSE06's shift. Tauc's line is fitted where α is 30,000 to 200,000 per cm, and no gap is given where it ends well below the cells' lowest transitions. The index is at 633 nm, from ε∞ in a finite field, with that spectrum's dispersion.", "check_against_measurements": {"summary": "Against measurements on dense films and bulk glasses of oxides and oxynitrides, this method's mean error, and its root-mean-square error in a change, were: density 1% low and 5% (45 cases); Young's modulus 18% low and 21% (29 cases); index 1% high and 3% (34 cases); dielectric constant κ 3% low and 37% (76 cases); Tauc gap 13% low and 23% (31 cases, and 1 with no value). Over amorphous materials of all sorts, they were 1% high and 2% for 50 bond lengths, and 1% high and 13% for 53 coordination numbers. No formation energy or thermal conductivity was compared.", "properties": {"density": {"bar": "met", "least_change_taken_as_resolved": "12%"}, "Young's modulus": {"bar": "missed, with an error in a change of 21% (23% among films), against a bar of 11% and 64% for predicting no change", "least_change_taken_as_resolved": "26%"}, "refractive index": {"bar": "missed, with an error in a change of 4.1% among films, against a bar of 3.5% and 19% for predicting no change", "least_change_taken_as_resolved": "7%"}, "dielectric constant κ": {"bar": "missed, with an error in a change of 37% (45% among films), against a bar of 15% and 90% for predicting no change", "least_change_taken_as_resolved": "57%"}, "Tauc gap": {"bar": "missed, with an error in a change of 23%, against a bar of 9% and 39% for predicting no change", "least_change_taken_as_resolved": "26%"}, "mean bond length": {"bar": "missed, with an error in a change of 2.7% among films, against a bar of 2% and 22% for predicting no change", "least_change_taken_as_resolved": "4%"}, "mean coordination number": {"bar": "missed, with an error in a change of 13% (15% among films), against a bar of 10% and 69% for predicting no change", "least_change_taken_as_resolved": "17%"}}}, "atoms_in_the_cell": {"B": 20, "O": 66, "Si": 18}, "density_g_per_cm3": 2.192, "youngs_modulus_gpa": 46.34, "mean_coordination": 3.5, "mean_bond_length_angstrom": 1.505, "formation_energy_ev_per_atom": -2.729, "static_dielectric_constant": 3.823, "refractive_index": 1.495, "tauc_gap_ev": 7.736, "bulk_modulus_gpa": 33.652, "shear_modulus_gpa": 18.237, "electronic_dielectric_constant": 2.212, "hse06_gap_between_levels_at_gamma_ev": 6.082, "failures": [], "structure_from_the_learned_potential": {"cubic_cell_side_angstrom": 11.097, "positions_angstrom": {"B": [[7.559, 9.359, 1.708], [4.184, 4.831, 8.689], [9.213, 3.023, 6.33], [5.088, 2.325, 1.148], [9.865, 4.05, 0.654], [1.072, 3.516, 10.588], [0.658, 10.365, 7.153], [11.093, 11.028, 0.625], [10.391, 5.062, 6.644], [7.097, 9.009, 7.268], [7.052, 6.399, 2.447], [6.43, 0.207, 6.741], [6.9, 5.214, 4.518], [9.595, 6.316, 1.99], [2.02, 3.667, 8.297], [2.431, 8.924, 8.367], [2.638, 2.858, 1.445], [8.583, 8.076, 3.552], [1.366, 1.028, 2.34], [6.146, 3.968, 9.744]], "O": [[10.703, 11.078, 10.404], [2.163, 2.99, 7.105], [5.804, 10.264, 10.046], [3.618, 2.019, 5.055], [5.482, 7.628, 10.279], [10.664, 10.906, 7.762], [4.96, 5.802, 8.033], [5.95, 8.706, 7.939], [9.222, 8.053, 4.707], [1.921, 7.648, 8.192], [0.727, 0.536, 3.556], [3.776, 9.026, 2.588], [7.963, 7.989, 6.99], [4.81, 3.898, 9.463], [0.632, 10.27, 5.807], [10.351, 3.768, 6.241], [2.843, 4.771, 8.521], [4.02, 2.997, 1.587], [6.353, 6.029, 3.522], [4.899, 0.416, 3.294], [1.779, 7.937, 1.169], [10.663, 8.003, 6.979], [8.996, 3.018, 0.501], [8.813, 2.192, 5.316], [2.465, 4.508, 4.911], [8.454, 6.79, 2.78], [8.209, 1.974, 2.765], [8.756, 1.061, 8.981], [8.099, 7.181, 10.085], [7.58, 0.804, 0.392], [1.089, 3.311, 9.222], [2.187, 3.277, 0.205], [9.389, 5.904, 6.199], [10.575, 7.966, 10.634], [4.539, 3.954, 6.383], [1.765, 10.01, 7.905], [8.93, 9.554, 9.258], [2.935, 10.539, 4.529], [8.437, 9.001, 0.737], [2.695, 6.688, 3.321], [1.882, 2.393, 2.445], [1.584, 6.937, 5.65], [4.995, 1.063, 0.574], [0.44, 1.032, 1.203], [6.232, 2.232, 4.548], [7.758, 4.25, 4.107], [1.256, 8.925, 3.564], [9.389, 5.125, 1.443], [6.639, 6.604, 1.216], [6.94, 2.886, 9.543], [4.143, 6.445, 5.539], [6.565, 1.327, 7.493], [11.025, 9.814, 1.3], [6.681, 5.109, 10.238], [11.061, 4.119, 0.069], [6.334, 2.939, 1.261], [6.375, 9.958, 1.479], [7.341, 10.272, 6.839], [5.412, 0.128, 5.853], [6.559, 5.447, 5.809], [2.525, 0.127, 1.987], [10.575, 7.211, 1.995], [0.333, 5.543, 7.402], [8.472, 3.164, 7.467], [7.906, 9.097, 3.031], [3.604, 9.085, 9.058]], "Si": [[5.064, 5.482, 6.444], [7.793, 2.203, 1.206], [3.136, 3.337, 5.838], [6.689, 6.64, 10.671], [2.712, 6.117, 4.827], [3.576, 10.606, 3.016], [6.162, 11.08, 0.302], [0.217, 8.275, 0.965], [9.298, 7.524, 6.252], [0.898, 7.05, 7.103], [1.319, 10.384, 4.361], [9.032, 8.452, 10.418], [4.983, 1.207, 4.712], [2.399, 8.154, 2.678], [9.795, 10.947, 9.108], [7.69, 2.078, 8.372], [5.177, 8.928, 9.337], [7.747, 2.611, 4.172]]}}, "structure_relaxed_by_dft": {"cubic_cell_side_angstrom": 11.044, "positions_angstrom": {"B": [[7.534, 9.338, 1.699], [4.135, 4.794, 8.707], [9.188, 2.982, 6.29], [5.064, 2.334, 1.149], [9.81, 4.074, 0.651], [1.055, 3.51, 10.555], [0.619, 10.294, 7.087], [0.025, 10.989, 0.567], [10.37, 5.023, 6.583], [7.061, 8.94, 7.232], [7.014, 6.387, 2.491], [6.395, 0.204, 6.707], [6.891, 5.155, 4.544], [9.536, 6.311, 2.011], [1.973, 3.624, 8.261], [2.414, 8.891, 8.329], [2.62, 2.859, 1.46], [8.566, 8.084, 3.564], [1.323, 1.045, 2.322], [6.094, 3.961, 9.769]], "O": [[10.692, 11.04, 10.291], [2.129, 2.939, 7.072], [5.794, 10.23, 9.957], [3.597, 1.999, 5.001], [5.403, 7.604, 10.261], [10.567, 10.871, 7.656], [4.933, 5.747, 8.044], [5.914, 8.622, 7.898], [9.243, 8.094, 4.698], [1.951, 7.595, 8.157], [0.681, 0.509, 3.524], [3.771, 8.985, 2.508], [7.929, 7.922, 6.944], [4.748, 3.89, 9.523], [0.616, 10.135, 5.745], [10.325, 3.726, 6.186], [2.803, 4.723, 8.488], [4.001, 2.994, 1.625], [6.324, 5.955, 3.545], [4.883, 0.409, 3.245], [1.792, 7.825, 1.112], [10.624, 7.962, 7.007], [8.957, 3.035, 0.473], [8.787, 2.118, 5.301], [2.446, 4.483, 4.893], [8.417, 6.775, 2.84], [8.199, 1.949, 2.735], [8.701, 1.08, 8.938], [8.01, 7.172, 10.047], [7.556, 0.808, 0.365], [1.042, 3.274, 9.192], [2.182, 3.247, 0.207], [9.399, 5.883, 6.104], [10.515, 7.89, 10.555], [4.506, 3.911, 6.372], [1.706, 9.95, 7.868], [8.88, 9.52, 9.202], [2.909, 10.472, 4.469], [8.44, 8.988, 0.747], [2.73, 6.635, 3.293], [1.843, 2.406, 2.459], [1.572, 6.908, 5.614], [4.971, 1.081, 0.551], [0.401, 1.06, 1.179], [6.215, 2.215, 4.507], [7.77, 4.209, 4.128], [1.259, 8.844, 3.489], [9.309, 5.134, 1.44], [6.61, 6.661, 1.27], [6.896, 2.902, 9.497], [4.133, 6.403, 5.547], [6.521, 1.335, 7.446], [0.007, 9.765, 1.221], [6.626, 5.089, 10.293], [11.025, 4.152, 0.104], [6.315, 2.944, 1.25], [6.341, 9.911, 1.439], [7.301, 10.213, 6.825], [5.381, 0.111, 5.808], [6.549, 5.386, 5.839], [2.496, 0.153, 1.949], [10.512, 7.21, 1.993], [0.349, 5.493, 7.379], [8.431, 3.172, 7.414], [7.868, 9.084, 3.026], [3.577, 9.093, 9.015]], "Si": [[5.049, 5.433, 6.456], [7.775, 2.201, 1.184], [3.106, 3.297, 5.81], [6.617, 6.631, 10.674], [2.714, 6.087, 4.81], [3.558, 10.557, 2.957], [6.134, 11.04, 0.271], [0.236, 8.211, 0.924], [9.285, 7.501, 6.219], [0.912, 7.003, 7.083], [1.291, 10.294, 4.306], [8.979, 8.417, 10.361], [4.965, 1.193, 4.668], [2.417, 8.079, 2.615], [9.738, 10.913, 9.027], [7.639, 2.097, 8.325], [5.141, 8.888, 9.287], [7.743, 2.57, 4.152]]}}, "run_times": ["melt and quench on the learned potential PET-MAD-S 1.6, 6 runs (96 to 104 atoms): 3,014 to 6,203 s each on 4 vCPUs (AMD EPYC, Intel Xeon).", "r²SCAN+rVV10 relaxation in VASP, 6 runs (96 to 104 atoms): 310 to 1,153 s each on 16 vCPUs (AMD EPYC, Intel Xeon).", "r²SCAN response to a field in VASP, 4 runs (96 to 104 atoms): 764 to 1,649 s each on 16 vCPUs (AMD EPYC, Intel Xeon).", "r²SCAN+rVV10 force constants in VASP, 4 runs (96 to 104 atoms): 373 to 848 s each on 16 vCPUs (AMD EPYC, Intel Xeon).", "r²SCAN+rVV10 elastic constants in VASP, 6 runs (96 to 104 atoms): 636 to 1,137 s each on 16 vCPUs (AMD EPYC, Intel Xeon).", "HSE06 levels in VASP, 4 runs (96 to 104 atoms): 110 to 167 s each on 16 vCPUs (AMD EPYC, Intel Xeon).", "r²SCAN optical spectrum in VASP, 4 runs (96 to 104 atoms): 297 to 465 s each on 16 vCPUs (AMD EPYC, Intel Xeon).", "r²SCAN response to a field in VASP (again, by damped steps, as the Born charges had missed their sum rule), 3 runs (96 to 104 atoms): 1,152 to 2,399 s each on 16 vCPUs (Intel Xeon)."]}